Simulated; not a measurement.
{"formula": "YTi2Ga2", "space_group": "I4/mmm", "property": "Bader charges", "method": {"name": "r²SCAN, with Bader's analysis of the density", "program": "our DFT code", "known_error": "In our tests on over 100 crystals, our DFT code's and VASP's mean charges of an element differed by 0.01 e in the median, and by about 0.3 e at most, in perchlorates, where our DFT code's match a calculation with all the electrons."}, "notes": ["A Bader charge is not an oxidation state: in a salt it's usually smaller, and in an alloy it also counts how the atoms share the space.", "Our own script averages the atoms' charges, and gives any maximum of the density on a bond between two like atoms of a non-metal or metalloid to those atoms.", "Electrons between the atoms, as in an electride, count as an atom's unless the density has a maximum there.", "The remaining notes are on the crystal's structure and ground state.", "r²SCAN can give a metal moments that are too large, or that the real one lacks, and can choose the wrong order."], "caution": "The crystal's structure or ground state is in some doubt; see the notes after the results.", "values": {"mean_charges_e": {"Y": 1.65, "Ti": 0.82, "Ga": -1.64}, "mean_basin_volumes_Å3": {"Y": 16.6, "Ti": 14.8, "Ga": 26.1}}, "structure": {"cell": {"a": 4.035, "c": 12.081}, "sites": [["Y", "2a", 0, 0, 0], ["Ti", "4d", 0, 0.5, 0.25], ["Ga", "4e", 0, 0, 0.3976]], "relaxed_in": "r²SCAN", "starting_structure": "a calculated one from the Alexandria database"}, "ground_state": {"method": "r²SCAN", "program": "our DFT code", "energy_above_hull_meV_per_atom": 63, "magnetic_order": "antiferromagnetic", "kind_of_order_is_decided_in_this_method": false}, "notes_on_the_results": {"notes": ["The remaining notes are on the crystal's structure and ground state.", "The magnetic order is undecided, since the lowest states are too close to rank with confidence."]}, "run_times": {"this_property": ["Our DFT code, r²SCAN single point with Bader charges (10 atoms, 432 k-points, spin-polarised): 39 s on 4 vCPUs (AMD EPYC)."]}}